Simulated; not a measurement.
{"title": "A matched pair for the selective deposition of Mo: Mo(CO)₆, with HexSH as the inhibitor, on TiN(100) and on Al₂O₃", "precursor": "Mo(CO)₆ [hexacarbonylmolybdenum]", "inhibitor": "HexSH [hexanethiol]", "co-reactant": "H₂ [hydrogen]", "series": ["Selective deposition: Mo(CO)₆ [hexacarbonylmolybdenum], after each inhibitor, on two surfaces. The first is bare TiN(100), and the second is amorphous Al₂O₃ with 7.2 OH per nm²"], "method": "Plane-wave PAW DFT, on periodic slabs. Learned potentials quenched any glass and proposed the poses and paths, and r²SCAN+rVV10 refined the lowest, so it gives the structures, bond lengths and charges. The other functionals' energies are single points on those structures, with hybrids only where the slab has a gap. A lower pose or path may exist, and only a few sorts of first reaction were searched. On a layer those were up to three sorts at what is left of the surface, and one attack on the inhibitor.", "known_errors": "Such calculations failed our test of whether they predict a measured selectivity. A kinetic rule, which we fixed beforehand, turned their energies into a call of growth on one surface, on the other, or with no selectivity. It was right for 22 of 50 published cases (44%), where always saying “no selectivity” is right for 25. Of the 25 selective cases it got 6 and had 3 backwards, and it called 9 of the other 25 selective. Where all the functionals agreed it was right for 19 of 38. On 24 further cases it got 11, as does that same guess. This tests the slabs, the energies and that rule together, and says nothing of any one energy's accuracy. The simpler comparisons of rates that are given here weren't tested themselves, and neither they nor the methods' agreement should be read as a forecast of whether or where a film grows. Each surface is one small, ideal patch, which is taken to stay as it is. A rate is that of the most reactive site that was found, however scarce, so a face with few such sites can seem as reactive as one with many. Steps, grain boundaries, dirt, later reactions, the precursor's decomposition in the gas and the growth of nuclei are left out, so a ratio of first steps' rates isn't a film's selectivity. This method's transition states missed our check against measurements: r²SCAN+rVV10 put 18 of 19, mostly of small molecules on silicon and metals, lower against the gas than experiments do, and was off by 0.38 eV on average (76% of their mean size, or 3.7 decades in a rate at 250 °C), and rev-vdW-DF2 by 0.30 eV (59%). A second check judged r²SCAN+rVV10's mean errors by pass marks that we fixed beforehand. Its measurements are mostly of small molecules, and its desorptions mostly of weakly bound ones, near 200 K. The 55 free-energy barriers to desorption from metals were 22% off, mostly too high, which passes, but is no better than guessing one value for all (rev-vdW-DF2 was 30% off, mostly too low, and misses). Without Au and Ag r²SCAN+rVV10's error is 32%, which would miss. The 31 on bare oxides and graphite were 18% off, which passes (rev-vdW-DF2 was 29% off, and misses). The 20 prefactors of desorption were 1.5 decades off, mostly too high, which only just passes, but is no better than guessing one value for all. The 16 free-energy barriers to a first reaction on metals were 26% off, mostly too low, which misses (rev-vdW-DF2 was 26% off, mostly too low, and misses). The 14 free-energy barriers to a layer's decomposition on metals were 51% off, mostly too high, which misses, and is no better than guessing one value for all (rev-vdW-DF2 was 50% off, and misses). The worst was four times too high, in a perfect layer that left its fragments no free site, and 3 more layers gave no value. The 10 chances that a precursor reacts at a collision were 4.2 decades off, too high in 8, which misses, and is no better than guessing one value for all (rev-vdW-DF2 was 4.0 decades off, too high in 8, and misses). About half of those references are our estimates from the dose that saturates a face, whereas the calculation is for its best site. The 12 chances that H₂ or CH₄ reacts at a collision with a metal were 1.6 decades off, too high in 12, which passes (rev-vdW-DF2 was 1.0 decades off, too high in 10, and passes). The 43 full layers' densities were 27% off, which misses. On metals the outcome was right for 42 of 43 molecules that react on heating, and 18 of 27 that leave whole, which misses. Another 5 of its slowest cases hadn't ended. No rate was checked for a precursor of Mo, Ru or Hf, on a native oxide, or for any precursor on a layer. The Al₂O₃ slab isn't in its lowest form. The values here count from the slab as it was prepared, unless they say otherwise.", "definitions": "Energies are electronic ones, in eV, with no zero-point term. A binding energy, a top and a reaction energy count from the surface and the molecule apart, and are negative where they lie lower. A reaction's top is its highest saddle, or what stands in for one, and its products may lie higher still. Its barrier is that top above the whole molecule's bound state, as it's given. No barrier was searched between that state and the gas or a path's start, so the desorption barrier is taken as the binding's size. A reaction's values are those of the site where its path was followed, and its product may lie lower at another. A table of the fastest reaction's rates takes each method's own fastest at each temperature. But on a layer each reaction's way in from the gas was followed too, and gives the top where it's the harder step. A layer's loss counts from the intact layer, with any co-reactant apart. It's that of one of the better-held molecules, so a weaker one may go sooner, and the last ones later. A method that has no value for it is given r²SCAN+rVV10's in the fates. Those and the uptakes are a freshly dosed layer's, before any co-reactant. A star marks what is bound to the surface, and ·H a molecule or ligand that has taken up a hydrogen.", "rates": {"about": "Rates are by transition-state theory, from each named method's energies on r²SCAN+rVV10's structures, with a value for each temperature. The spread is the range of the methods' logarithms. rev-vdW-DF2 and optB88-vdW are close kin, so their agreement shows little. Gases are ideal, with their translation, rigid rotation, symmetry number and spin. Calculated vibrations are r²SCAN+rVV10's harmonic ones, of the whole molecule and of the surface's light atoms that it engages. A small imaginary one counts as real, and any under 50 cm⁻¹ is raised to that. Estimated vibrations come from a rule of ours, which turns a gas's rigid motions into soft vibrations and is fitted to calculated ones, so their prefactors are only typical ones. On 919 calculated states, most of them outside that fit, it misses the free energy's thermal part by 12% on average (about 13-fold in a rate at 280 °C), and by far more with bulky ligands, so it's shifted to match a like calculated state where there is one. For a bulky precursor that is bonded or reacting on an insulator's layer, that shift instead comes from fits of ours to how tightly its structure is held, made on about 4,000 calculated states. With each face left out in turn, they miss those states' thermal part by 5% on average (about threefold in a rate at 250 °C). They're less sure in the most crowded states, and at a top that is no saddle. On a conductor's layer the same fits are used, and are less sure, since they were made on insulators. They're corrected there by half of their mean miss on the clean face, for that precursor or else for others. Every site is taken to cover 0.2 nm², to match the calculated one, to ignore its neighbours and to trap each molecule that strikes it while it's empty. Desorption follows from that by detailed balance. “At once” marks a constant over kT/h, about 10¹³ s⁻¹, where this theory fails and no spread is given. A reaction's rate is how fast an unreacted site is converted for good, if that were its only reaction. A product can fall back until its by-product leaves, or until a further step uses it up, which is assumed to take a second. Only the time that a site spends unreacted is counted, so a rate can exceed that step's. A layer's group that leaves as a molecule counts as lost only once it's in the gas. An H atom that splits off an arriving molecule on a metal is assumed not to return. The rate includes the wait for a molecule, so it can't exceed the collisions, and methods that all reach that limit may still differ on the barrier. Tunnelling, other conformers and a weakly bound molecule's free gliding are left out, so the spread isn't the whole error. These are single steps on an ideal face, and not rates of growth.", "celsius": [150, 250, 350], "pressures_Pa": {"precursor": 10, "inhibitor": 100, "co-reactant": 100}}, "surfaces": {"TiN(100)": {"is": "bare TiN(100)", "work_function_eV": {"r²SCAN+rVV10": 2.79}}, "Al₂O₃": {"is": "amorphous Al₂O₃ with 7.2 OH per nm²", "note": "This is one patch of 1.1 nm² of one glass, whose sites differ from each other and from other patches'.", "slab's_band_edges_from_the_vacuum_eV": {"r²SCAN+rVV10": {"highest_filled": -6.72, "lowest_empty": -2.14}, "HSE06-D3(BJ)": {"highest_filled": -7.6, "lowest_empty": -1.92}}}}, "precursor_on_the_clean_surfaces": {"TiN(100)": {"cell": "1.16 nm², 104 atoms before the gas, 3×3 k-points and 540 eV", "whole_molecule": {"held_by": "2 bonds between its C and the face's Ti and 4 bonds between its O and the face's Ti", "shortest_distances_Å": {"its C to the face's Ti": 2.12, "its O to the face's Ti": 2.11}, "its_most_stretched_bond": "Mo–C, by 9%", "bader_charge_of_the_bound_molecule_e": -1.31, "binding_energy_eV": {"r²SCAN+rVV10": -1.66, "rev-vdW-DF2": -1.1, "optB88-vdW": -1.33, "spread": "0.56 eV (34%)"}, "vibrations": "calculated", "desorption": {"log10_prefactor_per_second_at_250_C": 19.5, "log10_rate_constant_per_second": {"r²SCAN+rVV10": [0.3, 4.0, 6.5], "rev-vdW-DF2": [7.0, 9.4, 11.0], "optB88-vdW": [4.2, 7.2, 9.1], "spread": [6.7, 5.4, 4.5]}}}, "fastest_reaction_by_r²SCAN+rVV10_at_250_C": {"equation": "Mo(CO)₆ → Mo(CO)₅* + CO* (one of its paths)", "doubts": ["Some of these results are doubtful; see the notes after them."], "sort": "scission of its Mo–CO bond", "lengths_at_its_top_Å": {"Mo–C, parting": 2.5}, "bader_charge_of_the_gas's_atoms_at_its_end_e": -1.59, "reaction_energy_eV": {"r²SCAN+rVV10": -2.49, "rev-vdW-DF2": -1.81, "optB88-vdW": -2.11, "spread": "0.68 eV (27%)"}, "vibrations": "calculated", "log10_prefactor_per_second_at_250_C": 13.7, "notes_on_the_results": {"doubts": ["Its saddle is DFT's version of a proposed path's top, and wasn't joined to the reactants and the product, so a higher one may lie on the way.", "Its reaction energy is that of a lower form of the product, to which no way was calculated."]}}, "other_reactions": [{"equation": "Mo(CO)₆ → MoC₆O₆*, with new covalent bonds", "no_result": "DFT followed it, but its top, its product or its rate was unsound, so its values are left out. As calculated it wasn't clearly faster than those that are given, though it might be."}, {"equation": "Mo(CO)₆ → Mo(CO)₅* + CO* (one of its paths)", "doubts": ["Some of these results are doubtful; see the notes after them."], "r²SCAN+rVV10": {"reaction_energy_eV": -2.49}, "notes_on_the_results": {"doubts": ["Its saddle is very loose, or another motion's.", "Its reaction energy is that of a lower form of the product, to which no way was calculated."]}}]}, "Al₂O₃": "It isn't given here."}, "inhibitor_on_the_clean_surfaces": {"TiN(100)": {"cell": "1.16 nm², 104 atoms before the gas, 3×3 k-points and 510 eV", "doubts": ["Some of these results are doubtful; see the notes after them."], "whole_molecule": {"held_by": "1 bond between its S and the face's Ti", "shortest_distances_Å": {"its S to the face's Ti": 2.69}, "bader_charge_of_the_bound_molecule_e": -0.07, "binding_energy_eV": {"r²SCAN+rVV10": -1.31, "rev-vdW-DF2": -1.12, "optB88-vdW": -1.32, "spread": "0.20 eV (15%)"}, "vibrations": "calculated", "desorption": {"log10_prefactor_per_second_at_250_C": 18.5, "log10_rate_constant_per_second": {"r²SCAN+rVV10": [3.9, 6.7, 8.6], "rev-vdW-DF2": [6.1, 8.5, 10.1], "optB88-vdW": [3.8, 6.6, 8.5], "spread": [2.3, 1.9, 1.6]}}}, "fastest_reaction_by_r²SCAN+rVV10_at_250_C": {"equation": "HexSH → C₆H₁₃S* + H*, by S–H scission, with the H going to the face's N", "doubts": ["Some of these results are doubtful; see the notes after them."], "sort": "scission of its S–H bond at the face's N", "lengths_at_its_top_Å": {"S–H, parting": 1.56, "H–N, forming": 1.45}, "bader_charge_of_the_gas's_atoms_at_its_end_e": -0.29, "reaction_energy_eV": {"r²SCAN+rVV10": -1.4, "rev-vdW-DF2": -1.12, "optB88-vdW": -1.31, "spread": "0.28 eV (20%)"}, "vibrations": "calculated", "log10_prefactor_per_second_at_250_C": 12.8, "notes_on_the_results": {"doubts": ["By r²SCAN+rVV10 at 250 °C its H could return within a second, so its rate holds only if that H is carried off."]}}, "other_reactions": [{"equation": "HexSH → C₆H₁₃S* + H*, by S–H scission, on the face's metal atoms", "doubts": ["Some of these results are doubtful; see the notes after them."], "r²SCAN+rVV10": {"reaction_energy_eV": -1.74}, "notes_on_the_results": {"doubts": ["On its path the molecule comes near its periodic image, so the values include that contact.", "Its reaction energy is that of a lower form of the product, to which no way was calculated."]}}, {"equation": "HexSH → SH* + C₆H₁₃*", "doubts": ["Some of these results are doubtful; see the notes after them."], "r²SCAN+rVV10": {"reaction_energy_eV": -2.04}, "notes_on_the_results": {"doubts": ["On its path the molecule comes near its periodic image, so the values include that contact."]}}], "notes_on_the_results": {"doubts": ["The bound molecule comes within 2.3 Å of its periodic image, so its energy includes that contact."]}}, "Al₂O₃": {"doubts": ["Some of these results are doubtful; see the notes after them."], "whole_molecule": {"held_by": "1 bond between its S and the face's Al", "shortest_distances_Å": {"its S to the face's Al": 2.56}, "bader_charge_of_the_bound_molecule_e": 0.02, "binding_energy_eV": {"r²SCAN+rVV10": -1.18, "rev-vdW-DF2": -1.08, "optB88-vdW": -1.34, "HSE06-D3(BJ)": -1.28, "ωB97M-V": -1.23, "spread": "0.26 eV (22%)"}, "vibrations": "calculated", "desorption": {"log10_prefactor_per_second_at_250_C": 18.7, "log10_rate_constant_per_second": {"r²SCAN+rVV10": [6.0, 8.4, 10.0], "rev-vdW-DF2": [7.2, 9.4, 10.9], "optB88-vdW": [4.1, 6.9, 8.8], "HSE06-D3(BJ)": [4.8, 7.4, 9.2], "ωB97M-V": [5.4, 8.0, 9.7], "spread": [3.1, 2.5, 2.1]}}}, "fastest_reaction_by_r²SCAN+rVV10_at_250_C": {"equation": "OH* + HexSH → C₆H₁₃S* + H₂O", "doubts": ["Its top is the highest structure on the lowest way through all that DFT's search calculated, and may be no true saddle.", "Some of these results are doubtful; see the notes after them."], "sort": "condensation of its S–H with the face's O–H group", "lengths_at_its_top_Å": {"S–H, parting": 1.77, "H–O, forming": 1.12, "Al–S, forming": 2.83}, "vibrations": "calculated", "log10_prefactor_per_second_at_250_C": 12.2, "notes_on_the_results": {"doubts": ["An approximate top stands in for its transition state, so its rate is rough."]}}, "other_reactions": [{"equation": "HexSH → C₆H₁₃S* + H*, by S–H scission", "r²SCAN+rVV10": {"reaction_energy_eV": -0.77}, "notes_on_the_results": {"doubts": ["At 250 °C its product mostly falls back."]}}], "notes_on_the_results": {"doubts": ["The bound molecule comes within 2.5 Å of its periodic image, so its energy includes that contact."]}}}, "inhibitor_layers": {"TiN(100)": {"form": "a layer of C₆H₁₃S from HexSH, held by S–Ti bonds (HexSH → C₆H₁₃S* + ½ H₂)", "doubts": ["Some of these results are doubtful; see the notes after them."], "molecules_in_the_cell": 10, "molecules_per_nm2": 5.6, "height_Å": 9.9, "bonds_to_the_face": {"S–Ti": {"for_each_molecule": 2.0, "mean_Å": 2.61}}, "share_of_the_face_hidden_from_above": 1.0, "widest_opening_from_above_Å": 0.0, "loss_by_heat": {"equation": "2 C₆H₁₃S* → C₁₂H₂₆S* + S*", "doubts": ["Some of these results are doubtful; see the notes after them."], "reaction_energy_eV": {"r²SCAN+rVV10": 1.03, "rev-vdW-DF2": 1.02, "optB88-vdW": 0.97, "spread": "0.06 eV (6%)"}, "vibrations": "calculated and estimated", "log10_rate_of_crossing_its_top_per_molecule_per_second": {"r²SCAN+rVV10": [-11.3, -6.6, -3.3], "rev-vdW-DF2": [-10.1, -5.6, -2.5], "optB88-vdW": [-9.2, -4.8, -1.9], "spread": [2.1, 1.8, 1.4]}, "notes_on_the_results": {"doubts": ["By r²SCAN+rVV10 at 250 °C its product mostly falls back, so its rate of crossing is an upper limit on its decomposing by this path.", "A stretch of its way has no located saddle, and a higher one may lie there.", "Bonds other than its own changed too, and the energies include that.", "In 2 C₆H₁₃S* → C₁₂H₂₆S* + S* nothing was followed to the gas. Its products lie where the path ended, which may be far above their lowest places. So the molecule may decompose nearly as fast as it crosses that top."]}}, "loss_by_H₂": {"equation": "C₆H₁₃S* + H₂ → HexSH + H* (one of its paths)", "doubts": ["Some of these results are doubtful; see the notes after them."], "note": "In r²SCAN+rVV10 its top is crossed far faster than this, and the rate is set by the escape of what leaves.", "reaction_energy_with_the_by_product_adsorbed_eV": {"r²SCAN+rVV10": 0.99, "rev-vdW-DF2": 1.02, "optB88-vdW": 0.99, "spread": "0.03 eV (3%)"}, "reaction_energy_with_the_by_product_in_the_gas_eV": {"r²SCAN+rVV10": 2.23, "rev-vdW-DF2": 2.02, "optB88-vdW": 2.37, "spread": "0.35 eV (16%)"}, "vibrations": "calculated", "log10_rate_per_molecule_per_second": {"r²SCAN+rVV10": [-15.4, -10.4, -7.1], "rev-vdW-DF2": [-12.9, -8.6, -6.3], "optB88-vdW": [-17.0, -11.7, -8.1], "spread": [4.1, 3.1, 1.8]}, "notes_on_the_results": {"doubts": ["A stretch of its way has no located saddle, and a higher one may lie there.", "This is of H₂'s binding. No bound state of the whole molecule was found."]}}, "notes_on_the_results": {"doubts": ["The program warned of the cell with 11 molecules (density in vacuum)."]}}, "Al₂O₃": {"form": "a layer of C₆H₁₃S from HexSH, held by S–Al bonds, in place of some of the face's OH (HexSH + OH* → C₆H₁₃S* + H₂O)", "molecules_in_the_cell": 5, "molecules_per_nm2": 4.5, "height_Å": 7.0, "bonds_to_the_face": {"S–Al": {"for_each_molecule": 1.4, "mean_Å": 2.32}}, "share_of_the_face_hidden_from_above": 1.0, "widest_opening_from_above_Å": 0.3, "widest_opening_with_one_missing_Å": 1.6, "face's_protons_left_in_the_cell": {"O–H": 3}, "loss_by_heat": {"equation": "C₆H₁₃S* + H* → HexSH", "reaction_energy_with_the_by_product_in_the_gas_eV": {"r²SCAN+rVV10": 1.74, "rev-vdW-DF2": 1.82, "optB88-vdW": 2.2, "HSE06-D3(BJ)": 1.71, "ωB97M-V": 1.9, "spread": "0.49 eV (28%)"}, "vibrations": "calculated", "log10_rate_per_molecule_per_second": {"r²SCAN+rVV10": [0.8, 4.0, 5.6], "rev-vdW-DF2": [-0.1, 3.6, 5.5], "optB88-vdW": [-4.6, 0.1, 3.3], "HSE06-D3(BJ)": [1.1, 4.0, 5.6], "ωB97M-V": [-1.1, 2.8, 4.7], "spread": [5.7, 3.9, 2.3]}}, "loss_by_H₂": {"equation": "C₆H₁₃S* + H₂ → HexSH + H*", "reaction_energy_with_the_by_product_in_the_gas_eV": {"r²SCAN+rVV10": 1.43, "rev-vdW-DF2": 1.29, "optB88-vdW": 1.58, "HSE06-D3(BJ)": 1.43, "ωB97M-V": 1.54, "spread": "0.29 eV (20%)"}, "vibrations": "calculated", "log10_rate_per_molecule_per_second": {"r²SCAN+rVV10": [-16.5, -12.6, -9.9], "rev-vdW-DF2": [-16.7, -12.8, -10.1], "optB88-vdW": [-17.4, -13.3, -10.6], "HSE06-D3(BJ)": [-16.8, -12.8, -10.2], "ωB97M-V": [-18.9, -14.5, -11.6], "spread": [2.4, 1.9, 1.7]}, "notes_on_the_results": {"doubts": ["This is of H₂'s binding. No bound state of the whole molecule was found."]}}}}, "precursor_on_a_full_layer": {"TiN(100)": {"not_searched": ["The clean face's reaction Mo(CO)₆ → MoC₆O₆*, with new covalent bonds wasn't searched here."], "whole_molecule": {"held_by": "no bond or hydrogen bond, going by distances", "shortest_distances_Å": {"its O to an inhibitor's H": 2.53}, "height_of_its_Mo_above_the_undisturbed_layer's_highest_heavy_atom_Å": 4.0, "bader_charge_of_the_bound_molecule_e": -0.02, "binding_energy_eV": {"r²SCAN+rVV10": -0.31, "rev-vdW-DF2": -0.25, "optB88-vdW": -0.43, "spread": "0.18 eV (58%)"}, "vibrations": "estimated", "desorption": {"log10_rate_constant_per_second": {"r²SCAN+rVV10": ["at once", "at once", "at once"], "rev-vdW-DF2": ["at once", "at once", "at once"], "optB88-vdW": [12.7, "at once", "at once"]}}}}, "Al₂O₃": {"note": "These take the layer as given, though r²SCAN+rVV10 doesn't show it to stay at 150 or 250 or 350 °C.", "whole_molecule": {"held_by": "no bond or hydrogen bond, going by distances", "shortest_distances_Å": {"its O to an inhibitor's H": 2.41}, "height_of_its_Mo_above_the_undisturbed_layer's_highest_heavy_atom_Å": 0.8, "bader_charge_of_the_bound_molecule_e": -0.03, "binding_energy_eV": {"r²SCAN+rVV10": -0.45, "rev-vdW-DF2": -0.37, "optB88-vdW": -0.63, "HSE06-D3(BJ)": -0.49, "ωB97M-V": -0.47, "spread": "0.26 eV (58%)"}, "vibrations": "estimated", "desorption": {"log10_rate_constant_per_second": {"r²SCAN+rVV10": [12.4, "at once", "at once"], "rev-vdW-DF2": ["at once", "at once", "at once"], "optB88-vdW": [10.3, 11.5, 12.3], "HSE06-D3(BJ)": [11.9, 12.8, "at once"], "ωB97M-V": [12.1, 13.0, "at once"]}}}}}, "precursor_on_a_layer_with_one_molecule_missing": {"TiN(100)": {"not_searched": ["The clean face's reaction Mo(CO)₆ → MoC₆O₆*, with new covalent bonds wasn't searched here."], "whole_molecule": {"held_by": "no bond or hydrogen bond, going by distances", "shortest_distances_Å": {"its C to an inhibitor's H": 2.68}, "height_of_its_Mo_above_the_undisturbed_layer's_highest_heavy_atom_Å": 2.2, "bader_charge_of_the_bound_molecule_e": -0.02, "binding_energy_eV": {"r²SCAN+rVV10": -0.55, "rev-vdW-DF2": -0.43, "optB88-vdW": -0.71, "spread": "0.28 eV (51%)"}, "vibrations": "estimated", "desorption": {"log10_prefactor_per_second_at_250_C": 16.4, "log10_rate_constant_per_second": {"r²SCAN+rVV10": [11.2, 12.2, 12.9], "rev-vdW-DF2": [12.6, "at once", "at once"], "optB88-vdW": [9.3, 10.7, 11.6], "spread": [3.3, null, null]}}}}, "Al₂O₃": {"note": "These take the layer as given, though r²SCAN+rVV10 doesn't show it to stay at 150 or 250 or 350 °C.", "doubts": ["Some of these results are doubtful; see the notes after them."], "whole_molecule": {"held_by": "no bond or hydrogen bond, going by distances", "shortest_distances_Å": {"its O to an inhibitor's H": 2.53}, "height_of_its_Mo_above_the_undisturbed_layer's_highest_heavy_atom_Å": 0.4, "bader_charge_of_the_bound_molecule_e": -0.03, "binding_energy_eV": {"r²SCAN+rVV10": -0.55, "rev-vdW-DF2": -0.46, "optB88-vdW": -0.73, "HSE06-D3(BJ)": -0.58, "ωB97M-V": -0.59, "spread": "0.27 eV (49%)"}, "vibrations": "estimated", "desorption": {"log10_prefactor_per_second_at_250_C": 16.4, "log10_rate_constant_per_second": {"r²SCAN+rVV10": [11.2, 12.2, 12.9], "rev-vdW-DF2": [12.2, "at once", "at once"], "optB88-vdW": [9.0, 10.5, 11.4], "HSE06-D3(BJ)": [10.9, 12.0, 12.7], "ωB97M-V": [10.7, 11.8, 12.6], "spread": [3.2, null, null]}}}, "fastest_reaction_by_r²SCAN+rVV10_at_250_C": {"equation": "[C₆H₁₃S]* + Mo(CO)₆ → [C₆H₁₃S]Mo(CO)₅* + CO, where the inhibitor's group is in square brackets", "doubts": ["Its by-product was started where a simple model of dispersion holds it well, so it may bind more strongly elsewhere on the surface.", "Some of these results are doubtful; see the notes after them."], "sort": "an attack at a lone pair of the inhibitor's S", "lengths_at_its_top_Å": {"Mo–C, parting": 2.8, "Mo–S, forming": 3.3}, "reaction_energy_with_the_by_product_in_the_gas_eV": {"r²SCAN+rVV10": 0.91, "rev-vdW-DF2": 1.17, "optB88-vdW": 0.81, "HSE06-D3(BJ)": 0.85, "ωB97M-V": 0.61, "spread": "0.56 eV (62%)"}, "desorption_barrier_of_the_by_product_eV": {"r²SCAN+rVV10": 0.14, "rev-vdW-DF2": 0.13, "optB88-vdW": 0.2, "HSE06-D3(BJ)": 0.15, "ωB97M-V": 0.15, "spread": "0.07 eV (50%)"}, "vibrations": "estimated", "log10_prefactor_per_second_at_250_C": 11.6, "notes_on_the_results": {"doubts": ["Other bonds changed too, or an inhibitor was pushed up, and the energies include that."]}}, "notes_on_the_results": {"doubts": ["D3's coefficients for Mo switch near these structures, by a step of about 0.14 eV for each such atom, so HSE06-D3(BJ)'s values are less sure."]}}}, "comparison": {"about": "These are calculated steps on ideal slabs, and no forecast of whether or where a film grows, even where the methods agree. A rule that we built on such steps called 22 of 50 published cases of selective deposition rightly (44%), where always saying “no selectivity” gets 25. What follows comes from the same states as the rates above. The precursor's uptake is how often an empty site gains it for at least a second. Where the bound molecule stays that long, every collision is assumed to count, less any that a calculated saddle before that state turns back. Otherwise it's the collisions times the chance of its likeliest reaction that leaves its central atom there. It has a range where a product can fall back or carry that atom off, or where the whole molecule, if it ignored its neighbours, would fill most sites but leaves within a second, as the further step that uses that state up takes a second or no time. Where r²SCAN+rVV10 has a by-product leave within that second, its calculated exit is the further step, and gives no range. By our own criterion the inhibitor stays where a lone molecule takes the layer's form within 100 s at 100 Pa, and then can't return to the gas within a second. A form that loses an H to a metal, or an acidic one to a bare metallic nitride's N or a metal's adsorbed O (whose hop to the metal is assumed), stays instead unless it's over 0.2 eV uphill in free energy, with that H adsorbed or gone as H₂ at 0.1 Pa, and always where we lack the H's energy. The layer is then taken to be complete, unless heat removes one of its molecules, or takes one over the top of a scission on a metal (other than a β hydrogen's), within a second, which may only thin it, and the precursor then has no rate. Nor has it where a form that wouldn't last crosses such a top, or loses one of two fragments other than H, sooner than it returns to the gas. Otherwise, where no form stays the surface is taken to be clean, though a few molecules may still break there, and where only another form does, whose layer wasn't calculated, the precursor has no rate. A layer is full by our own cut-off on what a further molecule gains, and a missing molecule's site is as it was before the inhibitor came. Further bonds, cross-links and reactions of a molecule's leftover ligands are left out, and only a few sorts of loss were searched. A form that has given off a by-product is assumed not to return, though on a hydroxylated oxide it might, by taking a neighbouring OH's proton.", "the_inhibitor's_fate": {"TiN(100)": {"r²SCAN+rVV10": ["stays", "stays", "stays"], "rev-vdW-DF2": ["stays", "stays", "stays"], "optB88-vdW": ["stays", "stays", "stays"]}, "Al₂O₃": {"r²SCAN+rVV10": ["thins or decomposes", "thins or decomposes", "thins or decomposes"], "optB88-vdW": ["stays", "thins or decomposes", "thins or decomposes"], "HSE06-D3(BJ)": ["thins or decomposes", "thins or decomposes", "thins or decomposes"], "ωB97M-V": ["stays", "thins or decomposes", "thins or decomposes"]}}, "at_250_C": {"the inhibitor": "By r²SCAN+rVV10, on TiN(100) the inhibitor stays, and on Al₂O₃ it thins or decomposes. On TiN(100) the layer's form lasts only if the H that it loses is carried off. On Al₂O₃ the inhibitor's own barrier is rough, as its top is no saddle. On Al₂O₃ heat removes a better-held molecule of the layer in about 10^-4 s (C₆H₁₃S* + H* → HexSH, +1.7 eV). What that leaves can differ from the calculated gap."}}}